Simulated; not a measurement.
{"formula": "C5H4BF3N2O3", "space_group": "Pca2_1", "property": "electric field gradients and quadrupole couplings", "method": {"name": "r²SCAN+rVV10", "program": "dft", "known_error": "In our tests on 74 crystals, 83 quadrupole couplings of various elements lay typically 10% from the measured ones, and within 25% four times in five, though small ones can be far off."}, "notes": ["The gradients are for atoms at rest. Vzz is the tensor's principal value of largest size. A coupling is the size of eQVzz/h, for the isotope's tabulated quadrupole moment Q (Stone, IAEA, INDC(NDS)-0833, 2021). A site's number counts its element's sites in the structure's order.", "Our tests had no ²H, and no ¹⁴N in a molecule. Where water or a CH₃, NH₃ or NH₄ group turns, a measured coupling is an average, and can be far smaller.", "The remaining notes are on the crystal's structure and ground state.", "In a crystal of molecules, the gap in r²SCAN+rVV10 was typically 35 to 45% narrower than by G₀W₀ in our tests."], "values": {"sites": {"C1": {"Vzz_1e21_V_per_m2": -3.57, "asymmetry": 0.43}, "C2": {"Vzz_1e21_V_per_m2": 3.35, "asymmetry": 0.38}, "C3": {"Vzz_1e21_V_per_m2": -3.48, "asymmetry": 0.15}, "C4": {"Vzz_1e21_V_per_m2": 3.35, "asymmetry": 0.41}, "C5": {"Vzz_1e21_V_per_m2": -3.53, "asymmetry": 0.42}, "H1": {"Vzz_1e21_V_per_m2": 2.82, "asymmetry": 0.08, "isotope": "2H", "quadrupole_coupling_size_MHz": 0.195, "highest_NQR_line_MHz": 0.15}, "H2": {"Vzz_1e21_V_per_m2": 2.77, "asymmetry": 0.03, "isotope": "2H", "quadrupole_coupling_size_MHz": 0.192, "highest_NQR_line_MHz": 0.145}, "H3": {"Vzz_1e21_V_per_m2": 2.7, "asymmetry": 0.04, "isotope": "2H", "quadrupole_coupling_size_MHz": 0.187, "highest_NQR_line_MHz": 0.142}, "H4": {"Vzz_1e21_V_per_m2": 2.77, "asymmetry": 0.08, "isotope": "2H", "quadrupole_coupling_size_MHz": 0.192, "highest_NQR_line_MHz": 0.148}, "B": {"Vzz_1e21_V_per_m2": 0.44, "asymmetry": 0.12, "Vzz_axis": "towards a neighbouring O", "isotope": "11B", "quadrupole_coupling_size_MHz": 0.435, "highest_NQR_line_MHz": 0.218}, "O1": {"Vzz_1e21_V_per_m2": -22.8, "asymmetry": 0.57, "isotope": "17O", "quadrupole_coupling_size_MHz": 14.1, "highest_NQR_line_MHz": 4.0}, "O2": {"Vzz_1e21_V_per_m2": -22.7, "asymmetry": 0.59, "isotope": "17O", "quadrupole_coupling_size_MHz": 14.0, "highest_NQR_line_MHz": 3.97}, "O3": {"Vzz_1e21_V_per_m2": 26.7, "asymmetry": 0.55, "isotope": "17O", "quadrupole_coupling_size_MHz": 16.5, "highest_NQR_line_MHz": 4.7}, "N1": {"Vzz_1e21_V_per_m2": -2.16, "asymmetry": 0.02, "isotope": "14N", "quadrupole_coupling_size_MHz": 1.07, "highest_NQR_line_MHz": 0.806}, "N2": {"Vzz_1e21_V_per_m2": 5.99, "asymmetry": 0.38, "isotope": "14N", "quadrupole_coupling_size_MHz": 2.96, "highest_NQR_line_MHz": 2.5}, "F1": {"Vzz_1e21_V_per_m2": 14.0, "asymmetry": 0.1}, "F2": {"Vzz_1e21_V_per_m2": 14.4, "asymmetry": 0.07}, "F3": {"Vzz_1e21_V_per_m2": 14.5, "asymmetry": 0.05}}}, "structure": {"cell": {"a": 11.717, "b": 5.923, "c": 11.099}, "sites": [["C", "4a", 0.0105, 0.0771, 0], ["C", "4a", 0.0288, 0.7171, 0.4603], ["C", "4a", 0.0301, 0.3866, 0.8679], ["C", "4a", 0.1281, 0.2961, 0.8179], ["C", "4a", 0.165, 0.0916, 0.8619], ["H", "4a", 0.0298, 1.0222, 0.5694], ["H", "4a", 0.1042, 0.6427, 0.4996], ["H", "4a", 0.1744, 0.3799, 0.7464], ["H", "4a", 0.2395, 0.0024, 0.8298], ["B", "4a", 0.1951, 0.7631, 0.1043], ["O", "4a", 0.0361, 0.6861, 0.7357], ["O", "4a", 0.1006, 0.3224, 0.3671], ["O", "4a", 0.1378, 0.7788, 0.9813], ["N", "4a", 0.0152, 0.4001, 0.3195], ["N", "4a", 0.1047, 0.9887, 0.9492], ["F", "4a", 0.1161, 0.7991, 0.1955], ["F", "4a", 0.2201, 0.9264, 0.6092], ["F", "4a", 0.2368, 0.5452, 0.1056]], "relaxed_in": "r²SCAN+rVV10", "starting_structure": "a measured one from the Crystallography Open Database"}, "ground_state": {"method": "r²SCAN+rVV10", "program": "dft", "energy_above_hull_meV_per_atom": 459, "magnetic_order": "none"}, "notes_on_the_results": {"notes": ["Among the atoms of B, Vzz lies along 4 different directions.", "By Löwdin's projections, B's p orbital along the axis of Vzz holds 0.54 electrons, and the two across it 0.51 each on average. These counts move charge from anions to cations, so they compare only between sites with like neighbours, and to about 0.03 electron. In our tests an imbalance of under 0.2 electron followed the gradient poorly."]}, "run_times": {"this_property": ["r²SCAN+rVV10 single point with electric field gradients (72 atoms, 60 k-points): 85 s on 16 vCPUs (Intel Xeon).", "r²SCAN+rVV10 single point (72 atoms, 60 k-points): 94 s on 16 vCPUs (Intel Xeon).", "Together these used 48 vCPU-minutes."]}}